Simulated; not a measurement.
{"formula": "RbNa7Co2O6", "space_group": "C2/m", "property": "infrared spectrum", "method": {"name": "r²SCAN, from the harmonic vibrations at Γ and the Born charges, with those charges from Berry phases, and with the electronic permittivity in HSE06", "program": "dft", "known_error": "In our tests of r²SCAN on 200 measured infrared and Raman lines of 41 crystals, half of the frequencies were within 1.6% and nine in ten within 7%, soft ones worst, but no intensity was compared with a measurement; none of those tests was on a magnet."}, "notes": ["In our tests HSE06's electronic permittivity was 5% below the measured one in MnO, and 7 to 25% below PBEsol+U's in four oxides.", "By symmetry, the optical modes are 14Ag + 7Bg, seen in Raman spectra alone; and 8Au + 16Bu, seen in infrared spectra alone.", "The magnetic order has less symmetry than the atoms, and the modes are averaged over its domains, so any splitting that it causes is left out.", "The lines are at their harmonic, transverse frequencies. Stability away from Γ wasn't calculated. Intensities are areas, averaged over directions and for a mole of the formula as it's written. A relative one has the largest as 100, and is null where symmetry forbids the line. Brackets give the direction of the field that is absorbed. Only the main shares of the kinetic energy are given. A line with no motion named may still stretch bonds.", "The remaining notes are on the crystal's structure and ground state.", "r²SCAN can choose the wrong magnetic order, or give one to a crystal that really has none."], "caution": "Some of these results are doubtful; see the notes after them.", "structure": {"cell": {"a": 10.603, "b": 4.408, "c": 10.611, "beta": 91.56}, "sites": [["Rb", "2a", 0, 0, 0], ["Na", "2d", 0, 0.5, 0.5], ["Na", "4i", 0.1408, 0, 0.7193], ["Na", "4i", 0.2326, 0, 0.4056], ["Na", "4i", 0.2738, 0, 0.1066], ["Co", "4i", 0.4153, 0, 0.7626], ["O", "4i", 0.3095, 0, 0.8934], ["O", "4i", 0.3213, 0, 0.6062], ["O", "4i", 0.4181, 0, 0.2736]], "relaxed_in": "r²SCAN", "starting_structure": "a measured one from the Crystallography Open Database"}, "values": {"infrared_active_lines": 24, "strongest_line_cm-1": 584, "its_intensity_km_per_mol": 1253, "total_intensity_km_per_mol": 5772, "highest_polar_longitudinal_frequency_cm-1": 697, "lines": [{"frequency_cm-1": 46, "symmetry": "Bu (⊥ b)", "relative_intensity": 4, "raman_active": false, "kinetic_energy": "Rb 74%"}, {"frequency_cm-1": 50, "symmetry": "Au (∥ b)", "relative_intensity": 0, "raman_active": false, "kinetic_energy": "Rb 78%"}, {"frequency_cm-1": 75, "symmetry": "Ag", "relative_intensity": null, "raman_active": true, "kinetic_energy": "Co 50%, Na 31%, O 19%", "motion": "shifts CoO₃ groups"}, {"frequency_cm-1": 86, "symmetry": "Bu (⊥ b)", "relative_intensity": 3, "raman_active": false, "kinetic_energy": "Rb 75%, Na 15%"}, {"frequency_cm-1": 87, "symmetry": "Bg", "relative_intensity": null, "raman_active": true, "kinetic_energy": "Co 44%, Na 32%, O 25%", "motion": "shifts CoO₃ groups"}, {"frequency_cm-1": 101, "symmetry": "Au (∥ b)", "relative_intensity": 2, "raman_active": false, "kinetic_energy": "Na 58%, O 34%"}, {"frequency_cm-1": 108, "symmetry": "Bu (⊥ b)", "relative_intensity": 1, "raman_active": false, "kinetic_energy": "Na 71%, Co 17%"}, {"frequency_cm-1": 123, "symmetry": "Au (∥ b)", "relative_intensity": 3, "raman_active": false, "kinetic_energy": "Na 81%"}, {"frequency_cm-1": 132, "symmetry": "Ag", "relative_intensity": null, "raman_active": true, "kinetic_energy": "Na 62%, O 32%"}, {"frequency_cm-1": 147, "symmetry": "Bu (⊥ b)", "relative_intensity": 17, "raman_active": false, "kinetic_energy": "Na 79%"}, {"frequency_cm-1": 148, "symmetry": "Ag", "relative_intensity": null, "raman_active": true, "kinetic_energy": "Na 47%, O 32%, Co 21%"}, {"frequency_cm-1": 166, "symmetry": "Ag", "relative_intensity": null, "raman_active": true, "kinetic_energy": "Na 59%, Co 33%"}, {"frequency_cm-1": 168, "symmetry": "Bu (⊥ b)", "relative_intensity": 12, "raman_active": false, "kinetic_energy": "O 45%, Na 38%, Co 17%", "motion": "bends CoO₃ groups"}, {"frequency_cm-1": 175, "symmetry": "Bg", "relative_intensity": null, "raman_active": true, "kinetic_energy": "Co 40%, Na 36%, O 24%"}, {"frequency_cm-1": 179, "symmetry": "Au (∥ b)", "relative_intensity": 8, "raman_active": false, "kinetic_energy": "Co 58%, Na 37%"}, {"frequency_cm-1": 181, "symmetry": "Ag", "relative_intensity": null, "raman_active": true, "kinetic_energy": "Na 65%, Co 30%"}, {"frequency_cm-1": 183, "symmetry": "Bu (⊥ b)", "relative_intensity": 4, "raman_active": false, "kinetic_energy": "Na 84%"}, {"frequency_cm-1": 187, "symmetry": "Au (∥ b)", "relative_intensity": 0, "raman_active": false, "kinetic_energy": "Na 50%, O 49%"}, {"frequency_cm-1": 190, "symmetry": "Bg", "relative_intensity": null, "raman_active": true, "kinetic_energy": "Na 60%, O 30%"}, {"frequency_cm-1": 191, "symmetry": "Ag", "relative_intensity": null, "raman_active": true, "kinetic_energy": "Na 73%, O 26%"}, {"frequency_cm-1": 199, "symmetry": "Bu (⊥ b)", "relative_intensity": 15, "raman_active": false, "kinetic_energy": "Na 74%, Co 21%"}, {"frequency_cm-1": 203, "symmetry": "Bu (⊥ b)", "relative_intensity": 20, "raman_active": false, "kinetic_energy": "Na 62%, O 32%"}, {"frequency_cm-1": 214, "symmetry": "Ag", "relative_intensity": null, "raman_active": true, "kinetic_energy": "O 49%, Na 45%"}, {"frequency_cm-1": 222, "symmetry": "Ag", "relative_intensity": null, "raman_active": true, "kinetic_energy": "Na 66%, O 17%, Co 17%"}, {"frequency_cm-1": 226, "symmetry": "Bg", "relative_intensity": null, "raman_active": true, "kinetic_energy": "Na 53%, O 44%"}, {"frequency_cm-1": 238, "symmetry": "Bu (⊥ b)", "relative_intensity": 6, "raman_active": false, "kinetic_energy": "Na 68%, Co 17%"}, {"frequency_cm-1": 247, "symmetry": "Ag", "relative_intensity": null, "raman_active": true, "kinetic_energy": "Na 88%"}, {"frequency_cm-1": 248, "symmetry": "Bu (⊥ b)", "relative_intensity": 16, "raman_active": false, "kinetic_energy": "Na 60%, O 32%"}, {"frequency_cm-1": 271, "symmetry": "Bu (⊥ b)", "relative_intensity": 11, "raman_active": false, "kinetic_energy": "Na 69%, O 25%"}, {"frequency_cm-1": 272, "symmetry": "Au (∥ b)", "relative_intensity": 9, "raman_active": false, "kinetic_energy": "O 57%, Na 40%"}, {"frequency_cm-1": 281, "symmetry": "Bg", "relative_intensity": null, "raman_active": true, "kinetic_energy": "O 66%, Na 31%"}, {"frequency_cm-1": 287, "symmetry": "Bu (⊥ b)", "relative_intensity": 20, "raman_active": false, "kinetic_energy": "O 48%, Na 48%"}, {"frequency_cm-1": 296, "symmetry": "Ag", "relative_intensity": null, "raman_active": true, "kinetic_energy": "O 50%, Na 48%"}, {"frequency_cm-1": 341, "symmetry": "Ag", "relative_intensity": null, "raman_active": true, "kinetic_energy": "O 85%"}, {"frequency_cm-1": 350, "symmetry": "Au (∥ b)", "relative_intensity": 9, "raman_active": false, "kinetic_energy": "O 55%, Na 44%"}, {"frequency_cm-1": 350, "symmetry": "Bg", "relative_intensity": null, "raman_active": true, "kinetic_energy": "O 56%, Na 43%"}, {"frequency_cm-1": 363, "symmetry": "Au (∥ b)", "relative_intensity": 25, "raman_active": false, "kinetic_energy": "O 59%, Na 41%"}, {"frequency_cm-1": 370, "symmetry": "Bg", "relative_intensity": null, "raman_active": true, "kinetic_energy": "O 55%, Na 45%"}, {"frequency_cm-1": 384, "symmetry": "Bu (⊥ b)", "relative_intensity": 71, "raman_active": false, "kinetic_energy": "O 51%, Na 48%"}, {"frequency_cm-1": 491, "symmetry": "Bu (⊥ b)", "relative_intensity": 88, "raman_active": false, "kinetic_energy": "O 81%, Co 18%", "motion": "stretches Co–O antisymmetrically"}, {"frequency_cm-1": 521, "symmetry": "Ag", "relative_intensity": null, "raman_active": true, "kinetic_energy": "O 86%", "motion": "stretches Co–O antisymmetrically"}, {"frequency_cm-1": 584, "symmetry": "Bu (⊥ b)", "relative_intensity": 100, "raman_active": false, "kinetic_energy": "O 84%, Co 16%", "motion": "stretches Co–O antisymmetrically"}, {"frequency_cm-1": 605, "symmetry": "Ag", "relative_intensity": null, "raman_active": true, "kinetic_energy": "O 92%", "motion": "stretches Co–O"}, {"frequency_cm-1": 616, "symmetry": "Bu (⊥ b)", "relative_intensity": 15, "raman_active": false, "kinetic_energy": "O 95%", "motion": "stretches Co–O"}, {"frequency_cm-1": 643, "symmetry": "Ag", "relative_intensity": null, "raman_active": true, "kinetic_energy": "O 88%", "motion": "stretches Co–O"}]}, "ground_state": {"method": "r²SCAN", "program": "dft", "energy_above_hull_meV_per_atom": 0, "magnetic_order": "antiferromagnetic"}, "notes_on_the_results": {"notes": ["The second strongest line, at 491 cm⁻¹, is 88% as strong as the strongest, so a small error could make them change places.", "The Born charges, as means over directions and each element's atoms, are 1.18 for Rb, 1.01 for Na, 1.24 for Co and −1.79 for O.", "The remaining notes are on the crystal's structure and ground state.", "Without a U, the gap in r²SCAN of a compound with moments on an open d shell can be several times too narrow."]}, "run_times": {"this_property": ["r²SCAN finite-difference Γ-point phonons with their ground state (32 atoms, 60 k-points, spin-polarised): 4.2 h on 16 vCPUs (AMD EPYC).", "r²SCAN single point with Berry-phase polarisation, 49 runs (32 atoms, 140 k-points, spin-polarised): 4.8 to 21 min each on 16 vCPUs, summing to 7.0 h.", "HSE06 single point (32 atoms, 24 k-points, spin-polarised): 19 min on 16 vCPUs (AMD EPYC).", "HSE06 DFPT permittivity and Born charges with their ground state (32 atoms, 24 k-points, spin-polarised): 2.1 h on 32 vCPUs (AMD EPYC).", "Together these used 252 vCPU-hours."]}}